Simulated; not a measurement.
{"formula": "V2RuPt2", "space_group": "C2/m", "property": "electric field gradients and quadrupole couplings", "method": {"name": "r²SCAN", "program": "dft", "known_error": "These runs use the DFT code's usual PAW data, as the ground state did."}, "notes": ["The gradients are for atoms at rest. Vzz is the tensor's principal value of largest size. A coupling is the size of eQVzz/h, for the isotope's tabulated quadrupole moment Q (Stone, IAEA, INDC(NDS)-0833, 2021).", "Spin–orbit coupling is left out, which can move the gradients at and beside Pt. In our tests it moved some heavy elements' by next to nothing, and Bi's in Bi₂Se₃ by over half.", "We haven't compared a gradient at Pt with measurement, so the known error doesn't cover it.", "The gradients are those of the magnetic state, whose order, uneven filling of the orbitals or slight distortion can give a site a gradient or an asymmetry that the structure's symmetry forbids. Where it makes a site's atoms differ, the largest is given. An NQR line leaves out the hyperfine field of that order, which would split it.", "The remaining notes are on the crystal's structure and ground state.", "r²SCAN can give a metal moments that are too large, or that the real one lacks, and can choose the wrong order."], "caution": "Some of these results are doubtful; see the notes after them.", "structure": {"cell": {"a": 8.452, "b": 3.83, "c": 5.942, "beta": 132.59}, "sites": [["V", "4i", 0.4096, 0, 0.1986], ["Ru", "2a", 0, 0, 0], ["Pt", "4i", 0.202, 0, 0.612]], "relaxed_in": "r²SCAN", "starting_structure": "a calculated one from the Alexandria database"}, "values": {"sites": {"V": {"Vzz_1e21_V_per_m2": 1.33, "asymmetry": 0.16, "isotope": "51V", "quadrupole_coupling_size_MHz": 1.67, "highest_NQR_line_MHz": 0.356}, "Ru": {"Vzz_1e21_V_per_m2": -6.9, "asymmetry": 0.86, "isotope": "101Ru", "quadrupole_coupling_size_MHz": 76.7, "highest_NQR_line_MHz": 20.8}, "Pt": {"Vzz_1e21_V_per_m2": -4.59, "asymmetry": 0.41, "Vzz_axis": "at 55° to its shortest bond (to V)"}}}, "ground_state": {"method": "r²SCAN", "program": "dft", "energy_above_hull_meV_per_atom": 95, "magnetic_order": "antiferromagnetic"}, "notes_on_the_results": {"notes": ["By Löwdin's projections in the DFT code, Pt's d orbitals hold 8.87 electrons, and dxy + dx²−y² − (dxz + dyz)/2 − dz² is +0.01, with z along the axis of Vzz. These counts move charge from anions to cations, so they compare only between sites with like neighbours, and to about 0.03 electron. A positive imbalance makes Vzz more positive, but uneven p orbitals, which aren't counted, often outweigh it.", "The gradient at Pt is what is left of large parts that cancel.", "At V and Ru, a coarser mesh of k-points may change the gradient by up to a quarter, or by 0.04 × 10²¹ V/m² where it is small.", "Where the asymmetry is near 1, Vzz's sign and axis say little."]}, "run_times": {"this_property": ["r²SCAN single point with electric field gradients (10 atoms, 2,904 k-points, spin-polarised): 3.5 min on 16 vCPUs (Intel Xeon).", "r²SCAN single point with electric field gradients on a coarser k-mesh as a check (10 atoms, 1,440 k-points, spin-polarised): 2.0 min on 16 vCPUs (Intel Xeon).", "r²SCAN single point (10 atoms, 648 k-points, spin-polarised): 47 s on 16 vCPUs (AMD EPYC).", "Together these used 1.7 vCPU-hours."]}}